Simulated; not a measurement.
{"formula": "Hf3RhIrCuAl3", "space_group": "P-6", "property": "orbital make-up of the electronic states", "method": {"name": "r²SCAN, with Löwdin's projections of the states", "program": "our DFT code", "known_error": "In our tests on 61 crystals, our DFT code and VASP agreed within 0.05 eV on a centre and 1 point on a share nine times in ten, but another choice of orbitals often changes a share by 10 to 60% of itself, and typically moves a centre by 0.1 eV, or by 0.3 for an early metal's d and 0.7 for a metal's p."}, "notes": ["Our DFT code projects the states on free atoms' orbitals, made orthogonal by Löwdin's method, and our own script averages over energy, so counts and shares are approximate.", "A shell's centre is the mean energy of the middle 80% of its filled states, over all its element's atoms, and its marks are the means around their 10% and 90% points. Its count includes its share of the bonds, so a formally empty shell has one too.", "Energies are from the Fermi level, and states are counted down to −12 eV, or −17 for Hf 5d and Al 3p. A shell may have gaps between its marks, so its centre is a mean and needn't be a level. Weight in a distant band can pull a mark far out, and the centre too.", "Densities of states are of both spins, and are converged to about 5%, except beside narrow peaks and in dips. Those at the Fermi level are averaged over about 0.1 eV, so beside a steep edge they take in its tail.", "The rest of the states lies in shells that aren't named, such as most elements' outer s, or in no orbital, as between the atoms. Most metals' empty p shells aren't projected on, so their neighbours' counts and shares take in part of that weight.", "These states are calculated without spin–orbit coupling, which would split Hf 5d and Ir 5d."], "values": {"filled_shells": {"Hf 5d": {"electrons_per_atom": 3.0, "centre_eV": -2.91, "lower_mark_eV": -5.7, "upper_mark_eV": -0.6}, "Rh 4d": {"electrons_per_atom": 8.3, "centre_eV": -3.15, "lower_mark_eV": -4.5, "upper_mark_eV": -1.5}, "Ir 5d": {"electrons_per_atom": 7.9, "centre_eV": -3.47, "lower_mark_eV": -5.0, "upper_mark_eV": -1.6}, "Cu 3d": {"electrons_per_atom": 9.7, "centre_eV": -4.21, "lower_mark_eV": -5.0, "upper_mark_eV": -3.3}, "Al 3p": {"electrons_per_atom": 2.4, "centre_eV": -3.36, "lower_mark_eV": -6.9, "upper_mark_eV": -0.7}}, "states_at_the_fermi_level_per_eV_per_atom": 0.24, "mean_states_per_eV_per_atom_in_ranges_from_the_fermi_level": {"−1.5 to 0 eV": 0.52, "−0.3 to 0 eV": 0.35, "0 to 0.3 eV": 0.23, "0 to 1.5 eV": 0.45}, "shares_at_the_fermi_level_percent": {"Hf 5d": 38, "Ir 5d": 16, "Al 3p": 16, "Rh 4d": 13, "Cu 3d": 2, "the rest": 16}, "states_at_the_fermi_level_per_eV_per_atom_of_its_element": {"Hf 5d": 0.27, "Rh 4d": 0.28, "Ir 5d": 0.34, "Cu 3d": 0.042, "Al 3p": 0.11}}, "structure": {"cell": {"a": 7.181, "c": 3.351}, "sites": [["Hf", "3j", 0.0672, 0.3332, 0], ["Rh", "1b", 0, 0, 0.5], ["Ir", "1d", "1/3", "2/3", 0.5], ["Cu", "1e", "2/3", "1/3", 0], ["Al", "3k", 0.41, 0.3327, 0.5]], "relaxed_in": "r²SCAN", "starting_structure": "a calculated one from the Open Quantum Materials Database"}, "ground_state": {"method": "r²SCAN", "program": "our DFT code", "energy_above_hull_meV_per_atom": 8, "magnetic_order": "none"}, "notes_on_the_results": {"notes": ["Within 1.5 eV of the Fermi level the density of states, per eV and atom and averaged over about 0.1 eV, is highest (0.66) at −1.25 eV. Within 1.5 eV of the Fermi level it is lowest (0.21) at +0.10 eV."]}, "run_times": {"this_property": ["Our DFT code, r²SCAN single point with density of states (9 atoms, 396 k-points, 2,420-point k-mesh for the density of states): 30 s on 16 vCPUs (AMD EPYC)."]}}